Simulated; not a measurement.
{"material": "amorphous Mg₀.₆Ca₀.₄O₁ on 4H-SiC", "family": "amorphous insulators on GaN and silicon carbide", "design": {"channel": "4H-SiC", "host": "Mg", "guest": "Ca", "share": 0.4, "nitrogen": 0}, "what": "band alignment of amorphous Mg₀.₆Ca₀.₄O₁ on 4H-SiC(0001)", "method": "The line-up is the mean of 10 stacks in r²SCAN, and the insulator's edges are the median of 6 vibrating cells in dielectric-dependent PBE0. All were quenched with the learned potential PET-MAD. The channel's edges are HSE06's, with spin–orbit coupling. The code is our DFT code, but for the channel's lattice and spin–orbit shift and the permittivity, which are VASP's. The interfaces are abrupt, with no interlayer. A stack has a gap if r²SCAN gives it over 0.3 eV at its one k-point. The others are averaged in, and the barriers are unsound if they are the majority. The optical permittivity is from r²SCAN in VASP.", "check_against_measurements": {"summary": "Barriers for holes were compared with 18 photoemission values from three groups, mostly of simple oxides on GaN. A change of insulator within one group's values was 0.63 eV off, against 1.03 eV for predicting no change, but among the metal oxides alone it was hardly better than predicting no change. Barriers for electrons failed the same check (1.6 eV off, no better than no change), and oxynitrides, the interface's own dipole and the other properties are unchecked.", "properties": {"barrier for holes": {"bar": "missed, with an error in a change of 0.63 eV, where 0.5 was allowed and predicting no change gives 1.03", "least_change_taken_as_resolved": "0.65 eV"}}, "failed": {"barrier for electrons": "an error in a change of 1.63 eV, against a bar of 0.50 and 1.60 for predicting no change"}}, "known_limit": "Against 12 measured cases on GaN and SiC, ten of this method's conduction edges were within about 0.8 eV, as often high as low. MgO's was about 3 eV too low, and that of an oxide of Al and Ti 1.5 eV too high. So a change in the barrier for electrons between insulators was no better than predicting none.", "caveats": ["By our own rule, a cell is partly crystallised if its cations' strongest Bragg peak is over half a perfect crystal's. Glassy ones have 0.15 to 0.4 of it, and some lie between.", "The hybrid's gaps of these glasses can miss those of real films by about 2 eV either way. Silica's is 9.9 eV against a measured 8.9 (Afanas'ev and Stesmans, 2000), and MgO's barriers on GaN are 2.3 eV for holes and 0.1 for electrons, against a measured 1.2 and 2.8 (Supardan and colleagues, 2019)."], "why_null": "On GaN, this method put the conduction edge about 3 eV too low for MgO, and 1.5 eV too high for an oxide of Al and Ti, so it gives no barrier for electrons for insulators like those.", "percent_of_stacks_with_a_gap": 80.0, "channel_gap_ev": 3.137, "values": {"electron_barrier_ev": null, "hole_barrier_ev": 2.737, "insulator_gap_ev": 5.334, "density_g_cm3": 2.867, "optical_permittivity": 3.074}, "standard_errors_of_sampling": {"electron_barrier_ev": null, "hole_barrier_ev": 0.165, "insulator_gap_ev": 0.139, "density_g_cm3": 0.021, "optical_permittivity": 0.015}, "partly_crystallised_but_counted_with_the_rest": {"stacks": "0 of 10", "cells_of_the_glass": "0 of 6"}, "definitions": "The barrier for holes is the channel's valence edge less the insulator's, and that for electrons is the insulator's conduction edge less the channel's. By our own rule, the glass's valence edge passes over one filled level for every 20 anions, which in oxides usually puts it 0.2 to 0.7 eV under the highest, and with nitrogen can put it further. Its conduction edge passes over up to as many empty levels that are spread over fewer than ten atoms.", "run_times": ["r²SCAN and HSE06 on the channel's crystal in our DFT code (8 atoms): 8 s on 16 vCPUs (Intel Xeon).", "melt, quench and vibrations of the glass with PET-MAD, 6 runs (120 atoms): 1,305 to 1,945 s each on 4 vCPUs (AMD EPYC, Intel Xeon).", "r²SCAN relaxation of the glass in our DFT code, 6 runs (120 atoms): 197 to 710 s each on 16 vCPUs (Intel Xeon).", "levels of the glass in our DFT code, once with HSE06 and twice with dielectric-dependent PBE0, 6 runs (120 atoms): 541 to 1,906 s each on 16 vCPUs (Intel Xeon).", "melt and quench of the insulator on the channel with PET-MAD, 10 runs (294 atoms): 985 to 1,802 s each on 16 vCPUs (AMD EPYC, Intel Xeon).", "r²SCAN relaxation of the stack in our DFT code, 10 runs (390 atoms): 245 to 599 s each on 16 vCPUs (Intel Xeon)."]}